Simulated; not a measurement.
{"formula": "Li2CdSiS4", "space_group": "Pmn2_1", "property": "Seebeck coefficient against doping and temperature", "of": {"carriers": "electrons"}, "method": {"name": "Boltzmann equation at a constant relaxation time, on r²SCAN's bands with spin–orbit coupling", "program": "The DFT code and BoltzTraP2 26.3.1", "known_error": "In our only tests with gaps over 1 eV in r²SCAN, on three oxides and TiCoSb, whose gaps reach 2.2 eV, it fell short of all 14 measured coefficients, typically by a third."}, "notes": ["BoltzTraP2 interpolated the bands from 167 k-points that symmetry leaves distinct, and misses further points near the edges by about 1 meV.", "Each mass is that of one parabolic band with as many electrons and the same conductivity or Seebeck coefficient.", "The values without an axis are for grains of all orientations side by side.", "While one sign of carrier conducts, the coefficient depends on how the relaxation time changes with energy, and not on its length. The second set of values has scattering in proportion to the density of states, which in doped crystals missed measurements by more, nearly always falling short, and sometimes had the wrong sign.", "Doping only moves the Fermi level in the static crystal's bands, which is crude at 10²¹ per cm³. Phonon drag and polarons are left out, and whether the crystal can be so doped or so heated isn't calculated.", "The remaining notes are on the crystal's structure and ground state.", "The gap in r²SCAN is typically 20 to 30% too narrow, by our tests."], "caution": "Some of these results are doubtful; see the notes after them.", "structure": {"cell": {"a": 7.662, "b": 6.801, "c": 6.342}, "sites": [["Li", "4b", 0.2457, 0.1702, 0], ["Cd", "2a", 0, 0.3554, 0.4998], ["Si", "2a", 0, 0.6756, 1.0006], ["S", "2a", 0, 0.3761, 0.903], ["S", "2a", 0, 0.6947, 0.3361], ["S", "4b", 0.223, 0.8282, 0.8825]], "relaxed_in": "r²SCAN", "starting_structure": "a calculated one from the Open Quantum Materials Database"}, "values": {"net_doping_per_cm3": [1e+18, 1e+19, 1e+20, 1e+21], "seebeck_coefficient_microvolt_per_K": {"300 K": [-353, -169, -50, null], "600 K": [-446, -254, -100, null], "900 K": [-512, -318, -154, null]}, "seebeck_coefficient_with_scattering_by_density_of_states_microvolt_per_K": {"300 K": [-301, -125, -23, null], "600 K": [-390, -199, -47, null], "900 K": [-442, -247, -74, null]}, "seebeck_coefficient_by_axis_microvolt_per_K": {"a": {"300 K": [-355, -171, -52, null], "600 K": [-451, -259, -108, null], "900 K": [-524, -330, -171, null]}, "b": {"300 K": [-351, -167, -46, null], "600 K": [-441, -248, -90, null], "900 K": [-498, -302, -131, null]}, "c": {"300 K": [-351, -166, -46, null], "600 K": [-441, -247, -88, null], "900 K": [-496, -300, -128, null]}}, "conductivity_over_relaxation_time_1e18_per_ohm_m_s": {"300 K": [0.087, 0.86, 7.6, null], "600 K": [0.082, 0.81, 7.3, null], "900 K": [0.076, 0.75, 6.7, null]}, "conductivity_over_relaxation_time_by_axis_1e18_per_ohm_m_s": {"a": {"300 K": [0.14, 1.4, 13, null], "600 K": [0.13, 1.3, 12, null], "900 K": [0.13, 1.3, 12, null]}, "b": {"300 K": [0.06, 0.59, 4.9, null], "600 K": [0.055, 0.54, 4.6, null], "900 K": [0.049, 0.48, 4.0, null]}, "c": {"300 K": [0.065, 0.63, 5.2, null], "600 K": [0.059, 0.58, 4.9, null], "900 K": [0.052, 0.51, 4.3, null]}}, "fermi_level_above_the_conduction_band_bottom_eV": {"300 K": [-0.04, 0.04, 0.21, null], "600 K": [-0.14, -0.01, 0.2, null], "900 K": [-0.26, -0.08, 0.16, null]}, "conductivity_mass_in_electron_masses": {"300 K": [0.32, 0.33, 0.37, null], "600 K": [0.34, 0.35, 0.39, null], "900 K": [0.37, 0.38, 0.42, null]}, "seebeck_mass_in_electron_masses": {"300 K": [0.33, 0.34, 0.36, null], "600 K": [0.35, 0.35, 0.39, null], "900 K": [0.38, 0.39, 0.46, null]}, "highest_power_factor_over_relaxation_time_1e10_W_per_m_K2_s": {"300 K": 5.6, "600 K": 20, "900 K": 35}, "doping_at_that_power_factor_per_cm3": {"300 K": 6e+20, "600 K": 7e+20, "900 K": 9e+20}, "seebeck_coefficient_at_that_power_factor_microvolt_per_K": {"300 K": -42, "600 K": -75, "900 K": -97}, "with_a_coefficient_of_at_least_100_microvolt_per_K": {"highest_power_factor_over_relaxation_time_1e10_W_per_m_K2_s": {"300 K": 2.5, "600 K": 7.2, "900 K": 34}, "doping_at_that_power_factor_per_cm3": {"300 K": 2e+19, "600 K": 7e+19, "900 K": 7e+20}, "seebeck_coefficient_at_that_power_factor_microvolt_per_K": {"300 K": -130, "600 K": -121, "900 K": -101}}, "gap_of_these_bands_eV": 3.23}, "ground_state": {"method": "r²SCAN", "program": "dft", "energy_above_hull_meV_per_atom": 0, "magnetic_order": "none"}, "notes_on_the_results": {"notes": ["The bands have a gap of 3.23 eV, against a gap of 3.23 eV without spin–orbit coupling.", "Within 0.3 eV of their bottom, the conduction bands have minima at Γ (one valley).", "A null Seebeck coefficient at one doping is where the Fermi level would lie over 0.5 eV beyond the gap, which wasn't calculated.", "The highest power factor is sought among the dopings of 10¹⁷ to 10²¹ per cm³ that give the coefficient the carriers' own sign, and leave the Fermi level within 0.5 eV of the gap. At 300, 600 and 900 K it is still rising at one of those limits. At 300, 600 and 900 K its coefficient is under 100 μV/K in size, so the carriers' own conduction of heat would leave a poor thermoelectric."]}, "run_times": {"this_property": ["r²SCAN+SOC single point with band energies (16 atoms, 36 k-points, bands at 30 k-points): 63 s on 4 vCPUs (Intel Xeon 6975P-C).", "r²SCAN+SOC single point with band energies, 2 runs (16 atoms, 36 k-points): 4 s (bands at 79 k-points) and 4 s (bands at 82 k-points) on one H100 GPU.", "BoltzTraP2, band interpolation and Boltzmann transport (16 atoms, 28 bands, 167 irreducible k-points): 6 s on 4 vCPUs (AMD EPYC).", "BoltzTraP2, band interpolation and search for valleys (16 atoms, 28 bands, 167 irreducible k-points): 3 s on 4 vCPUs (AMD EPYC).", "Together these used 4.8 vCPU-minutes and 8 s of an H100."]}}